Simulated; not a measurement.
{"formula": "AgInSe2", "space_group": "I-42d", "property": "vacancy", "of": {"defect": "In vacancy", "charge": 0}, "method": {"name": "r²SCAN+rVV10 supercell, relaxed in a fixed cell", "program": "dft", "known_error": "In 25 pure metals the vacancy's energy was 0.3 eV from the measured one on average and up to 1.1 eV off, and five vacancies other than O's in compounds with a gap were 0.2 to 1.1 eV too low; no alloy or metallic compound was checked, and of magnetic compounds only two oxides, whose O vacancies were 0.3 and 0.9 eV too high."}, "notes": ["It is in a supercell of 64 atoms that repeats every 12.2 Å.", "In the compound the chemical potential of In is at most its element's, and wherever it is lower, the vacancy costs less by as much.", "A hybrid might put the form with bonded anions lowest, since a functional without exact exchange favours holes that are spread out. HSE with 34.5% exact exchange and spin–orbit coupling puts the Te–Te pair of CdTe's Cd vacancy 0.52 eV under the tetrahedral form (Kavanagh et al., arXiv:2103.00984).", "This functional tends to spread holes that may really be localised, with a distortion and a deep level, and no starting structure was made to localise a single one.", "Only the neutral defect was calculated, though in a crystal with a gap a charged one may cost less.", "The remaining notes are on the crystal's structure and ground state.", "r²SCAN+rVV10 puts Cu's and Ag's filled d levels too high, so such a compound's gap is typically 0.6 to 1.1 eV too narrow, and can close."], "caution": "Some of these results are doubtful; see the notes after them.", "structure": {"cell": {"a": 6.117, "c": 11.803}, "sites": [["Ag", "4a", 0, 0, 0], ["In", "4b", 0, 0, 0.5], ["Se", "8d", 0.2555, 0.25, 0.125]], "relaxed_in": "r²SCAN+rVV10", "starting_structure": "a measured one from the Crystallography Open Database"}, "values": {"formation_energy_with_its_atom_put_in_its_element_eV": 3.8, "the_same_with_no_atom_moved_eV": 4.6, "element_as": "fcc In (space group Fm-3m)", "change_of_net_moment_muB": null}, "ground_state": {"method": "r²SCAN+rVV10", "program": "dft", "energy_above_hull_meV_per_atom": 0, "magnetic_order": "none"}, "notes_on_the_results": {"notes": ["Relaxing moves the nearest atoms: 4 Se by 0.36 Å inwards.", "It has no moment in this cell, where both spins share an odd number of electrons equally, though a lone vacancy would have at least one unpaired. The crystal's gap in r²SCAN+rVV10 is 0.37 eV, and the vacancy leaves 3.0 holes in the valence band or near it. Electrons or holes crowd the band of so small a cell, and an estimate of that, 0.20 eV, has been taken off the energy. Even so, the vacancy's energy can lie 0.5 eV from a lone one's.", "A learned potential (PET-OMat) gave DFT its first guess. It also pushed the atoms around this vacancy to look for other minima, and the lowest that it reached in that way led DFT to a higher form. From the undistorted crystal, DFT reached the same energy. Two further starting structures for DFT had a new bond between two of the vacancy's anions. Those gave no clearly lower form. Also relaxed: the same site from a pushed guess, 0.07 eV higher, but 0.06 eV lower without our estimates for crowded bands (its largest move is Se's 0.92 Å and its shortest new contact is Se–Se at 2.43 Å); the same site from a starting structure with bonded anions, 0.65 eV higher (its largest move is Se's 1.40 Å and its shortest new contact is Se–Se at 2.44 Å)."]}, "run_times": {"this_property": ["The learned potential PET-OMat, relaxations of a supercell with a vacancy (63 atoms, 1 defect position): 31 s on 16 vCPUs (Intel Xeon).", "r²SCAN+rVV10 relaxation in a fixed cell, 7 runs (9 k-points): from 61 s (64 atoms, 5 steps) to 4.4 min (63 atoms, 14 steps) on 16 vCPUs (AMD EPYC), summing to 16 min.", "r²SCAN+rVV10 single point, 13 runs (63 atoms): from 41 s (9 k-points) to 3.0 min (9 k-points, spin-polarised) on 16 vCPUs, summing to 25 min.", "r²SCAN+rVV10 single point (8 atoms, 72 k-points): 10 s on 4 vCPUs (AMD EPYC).", "Together these used 11 vCPU-hours.", "Its runs, timed or not, include those on the perfect crystal, but not any shared ones behind its element's energy."]}}